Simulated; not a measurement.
{"formula": "CsPdTc2O8", "space_group": "C2/m", "property": "electric field gradients and quadrupole couplings", "method": {"name": "r²SCAN", "program": "dft", "known_error": "In our tests on 74 crystals, none a known magnet or with a U, 83 quadrupole couplings lay typically 10% from the measured ones, but small ones can be far off, and in four salts with nearly degenerate d orbitals Fe's Mössbauer splittings were mostly 1.6 to 3 times too large."}, "notes": ["The gradients are for atoms at rest. Vzz is the tensor's principal value of largest size. A coupling is the size of eQVzz/h, for the isotope's tabulated quadrupole moment Q (Stone, IAEA, INDC(NDS)-0833, 2021). A site's number counts its element's sites in the structure's order.", "The gradients are those of the magnetic state, whose order, uneven filling of the orbitals or slight distortion can give a site a gradient or an asymmetry that the structure's symmetry forbids. Where it makes a site's atoms differ, the largest is given. An NQR line leaves out the hyperfine field of that order, which would split it.", "The remaining notes are on the crystal's structure and ground state.", "r²SCAN can choose the wrong magnetic order, or give one to a crystal that really has none."], "caution": "The crystal's structure or ground state is in some doubt; see the notes after the results.", "values": {"sites": {"Cs": {"Vzz_1e21_V_per_m2": -10.2, "asymmetry": 0.41, "isotope": "133Cs", "quadrupole_coupling_size_MHz": 0.844, "highest_NQR_line_MHz": 0.178}, "Pd": {"Vzz_1e21_V_per_m2": null}, "Tc": {"Vzz_1e21_V_per_m2": 2.49, "asymmetry": 0.13, "isotope": "99Tc", "quadrupole_coupling_size_MHz": 7.76, "highest_NQR_line_MHz": 1.29}, "O1": {"Vzz_1e21_V_per_m2": 5.45, "asymmetry": 0.39, "Vzz_axis": "at 19° to its shortest bond (to Tc)", "isotope": "17O", "quadrupole_coupling_size_MHz": 3.37, "highest_NQR_line_MHz": 0.984}, "O2": {"Vzz_1e21_V_per_m2": 2.86, "asymmetry": 0.32, "Vzz_axis": "towards a neighbouring Tc", "isotope": "17O", "quadrupole_coupling_size_MHz": 1.77, "highest_NQR_line_MHz": 0.521}, "O3": {"Vzz_1e21_V_per_m2": 4.45, "asymmetry": 0.35, "Vzz_axis": "at 18° to its shortest bond (to Tc)", "isotope": "17O", "quadrupole_coupling_size_MHz": 2.76, "highest_NQR_line_MHz": 0.808}}}, "structure": {"cell": {"a": 8.609, "b": 6.208, "c": 8.425, "beta": 100.83}, "sites": [["Cs", "2a", 0, 0, 0], ["Pd", "2c", 0, 0, 0.5], ["Tc", "4i", 0.3986, 0, 0.7012], ["O", "4i", 0.2447, 0, 0.5344], ["O", "4i", 0.3275, 0, 0.8784], ["O", "8j", -0.0118, 0.272, 0.308]], "relaxed_in": "r²SCAN", "starting_structure": "a calculated one from the Alexandria database"}, "ground_state": {"method": "r²SCAN", "program": "dft", "energy_above_hull_meV_per_atom": 52, "magnetic_order": "ferromagnetic", "kind_of_order_is_decided_in_this_method": false}, "notes_on_the_results": {"notes": ["In 10²¹ V/m², Vzz comes out as +15.8 (asymmetry 0.19) at Pd. That isn't given as a value, since it's what is left of large parts that cancel, on which our codes have disagreed.", "By Löwdin's projections, O1's p orbital along the axis of Vzz holds 1.48 electrons, and the two across it 1.64 each on average; O2's p orbital along the axis of Vzz holds 1.48 electrons, and the two across it 1.61 each on average; O3's p orbital along the axis of Vzz holds 1.48 electrons, and the two across it 1.63 each on average. These counts move charge from anions to cations, so they compare only between sites with like neighbours, and to about 0.03 electron. In our tests an imbalance of under 0.2 electron followed the gradient poorly.", "The remaining notes are on the crystal's structure and ground state.", "The magnetic order is undecided, since the lowest states are too close to rank with confidence.", "The gap depends on the order: in r²SCAN and on the same k-points, another state, with opposed spins and no net moment, has a gap that is 0.17 eV wider.", "Without a U, the gap in r²SCAN of a compound with moments on an open d shell can be several times too narrow."]}, "run_times": {"this_property": ["r²SCAN single point with electric field gradients (12 atoms, 180 k-points, spin-polarised): 18 s on 16 vCPUs (Intel Xeon).", "r²SCAN single point (12 atoms, 180 k-points, spin-polarised): 25 s on 16 vCPUs (Intel Xeon).", "Together these used 11 vCPU-minutes."]}}